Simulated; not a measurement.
{"formula": "GdPSe3S", "space_group": "P-1", "property": "band gap", "method": {"name": "HSE06, without phonons or spin–orbit coupling", "program": "dft", "known_error": "In our tests on 150 semiconductors to which it gave 1 to 4 eV, HSE06 missed the measured gap by 0.3 eV on average, and was up to about 1 eV too narrow in ionic ones."}, "notes": ["Whether the gap is direct is judged in the zone of the magnetic cell, which is twice as large as the crystal's primitive cell and folds its bands.", "HSE06 with spin–orbit coupling isn't set up here for magnets.", "The remaining notes are on the crystal's structure and ground state.", "r²SCAN+rVV10 can choose the wrong magnetic order, or give one to a crystal that really has none."], "caution": "The crystal's structure or ground state is in some doubt; see the notes after the results.", "structure": {"cell": {"a": 6.599, "b": 6.74, "c": 7.076, "alpha": 88.02, "beta": 87.64, "gamma": 85.19}, "sites": [["Gd", "2i", 0.2064, 0.2121, 0.0623], ["P", "2i", 0.2973, 0.7571, 0.7931], ["Se", "2i", 0.1042, 0.5097, 0.7484], ["Se", "2i", 0.3741, 0.7651, 0.0973], ["Se", "2i", 0.4343, 0.2563, 0.3922], ["S", "2i", 0.0962, 0.0038, 0.7451]], "relaxed_in": "r²SCAN+rVV10", "starting_structure": "a calculated one from the Open Quantum Materials Database"}, "values": {"band_gap_eV": 2.19, "gap_type": "indirect", "least_direct_gap_eV": 2.22, "band_gap_with_spin_orbit_eV": null}, "ground_state": {"method": "r²SCAN+rVV10", "program": "dft", "energy_above_hull_meV_per_atom": 5, "band_gap_eV": 1.63, "magnetic_order": "antiferromagnetic", "kind_of_order_is_decided_in_this_method": false}, "notes_on_the_results": {"notes": ["The remaining notes are on the crystal's structure and ground state.", "The magnetic order is undecided, since the lowest states are too close to rank with confidence.", "The gap depends on the order: in r²SCAN+rVV10 and on the same k-points, another state, with a net moment of 7.0 μB per formula unit, has a gap that is 0.12 eV narrower."]}, "run_times": {"this_property": ["HSE06 single point with band energies (24 atoms, 12 k-points, bands at 11 k-points, spin-polarised): 3.1 min on 32 vCPUs (Intel Xeon)."]}}